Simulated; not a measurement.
{"formula": "Y3MgPd2CuAl2", "space_group": "Amm2", "property": "Bader charges", "method": {"name": "r²SCAN, with Bader's analysis of the density", "program": "our DFT code", "known_error": "In our tests on over 100 crystals, our DFT code's and VASP's mean charges of an element differed by 0.01 e in the median, and by about 0.3 e at most, in perchlorates, where our DFT code's match a calculation with all the electrons."}, "notes": ["A Bader charge is not an oxidation state: in a salt it's usually smaller, and in an alloy it also counts how the atoms share the space.", "Our own script averages the atoms' charges, and gives any maximum of the density on a bond between two like atoms of a non-metal or metalloid to those atoms.", "Electrons between the atoms, as in an electride, count as an atom's unless the density has a maximum there."], "values": {"mean_charges_e": {"Y": 1.62, "Mg": 1.33, "Pd": -2.18, "Cu": -2.39, "Al": 0.28}, "mean_basin_volumes_Å3": {"Y": 16.1, "Mg": 8.1, "Pd": 30.8, "Cu": 28.4, "Al": 17.5}}, "structure": {"cell": {"a": 3.926, "b": 12.54, "c": 7.377}, "sites": [["Y", "2a", 0, 0, 0], ["Y", "4d", 0, 0.2105, 0.3891], ["Mg", "2b", 0.5, 0, 0.3575], ["Pd", "4e", 0.5, 0.1714, 0.091], ["Cu", "2a", 0, 0, 0.6082], ["Al", "4e", 0.5, 0.1166, 0.7135]], "relaxed_in": "r²SCAN", "starting_structure": "a calculated one from the Open Quantum Materials Database"}, "ground_state": {"method": "r²SCAN", "program": "our DFT code", "energy_above_hull_meV_per_atom": 6, "magnetic_order": "none"}, "run_times": {"this_property": ["Our DFT code, r²SCAN single point with Bader charges (9 atoms, 480 k-points): 47 s on 4 vCPUs (AMD EPYC)."]}}